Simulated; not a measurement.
{"formula": "BaPdAgSb2", "space_group": "I-4m2", "property": "Bader charges", "method": {"name": "r²SCAN+rVV10, with Bader's analysis of the density", "program": "our DFT code", "known_error": "In our tests on over 100 crystals, our DFT code's and VASP's mean charges of an element differed by 0.01 e in the median, and by about 0.3 e at most, in perchlorates, where our DFT code's match a calculation with all the electrons."}, "notes": ["A Bader charge is not an oxidation state: in a salt it's usually smaller, and in an alloy it also counts how the atoms share the space.", "Our own script averages the atoms' charges, and gives any maximum of the density on a bond between two like atoms of a non-metal or metalloid to those atoms.", "Electrons between the atoms, as in an electride, count as an atom's unless the density has a maximum there.", "The values leave out spin–orbit coupling."], "values": {"mean_charges_e": {"Ba": 1.3, "Pd": -0.51, "Ag": -0.16, "Sb": -0.31}, "mean_basin_volumes_Å3": {"Ba": 26.9, "Pd": 22.8, "Ag": 21.2, "Sb": 28.5}}, "structure": {"cell": {"a": 4.74, "c": 11.392}, "sites": [["Ba", "2a", 0, 0, 0], ["Pd", "2c", 0, 0.5, 0.25], ["Ag", "2d", 0, 0.5, 0.75], ["Sb", "4e", 0, 0, 0.3726]], "relaxed_in": "r²SCAN+rVV10", "starting_structure": "a calculated one from the Alexandria database"}, "ground_state": {"method": "r²SCAN+rVV10", "program": "our DFT code", "energy_above_hull_meV_per_atom": 64, "magnetic_order": "none"}, "notes_on_the_results": {"notes": ["The remaining notes are on the crystal's structure and ground state.", "The crystal lies 64 meV per atom above another structure of this formula, one from OQMD in space group P4/nmm."]}, "run_times": {"this_property": ["Our DFT code, r²SCAN+rVV10 single point with Bader charges (5 atoms, 864 k-points): 49 s on 4 vCPUs (Intel Xeon)."]}}